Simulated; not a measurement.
{"formula": "SrVO3", "space_group": "P4/mbm", "property": "electronic permittivity and Born charges", "method": {"name": "HSE06 perturbation theory, with the ions held, on the structure from r²SCAN+U (U = 1 eV on V), in its magnetic order", "program": "dft", "known_error": "In our tests of HSE06 on 15 magnetic insulators, beside four in which it gave no value or didn't finish, the electronic permittivity was typically 6% from the measured one, and no crystal's mean error was much over 10%, except in two compounds of Eu, whose values were 20 and 51% too high."}, "notes": ["The indices and the reflectance, at normal incidence, hold well below the gap and above the vibrations, and the polarisability is by Clausius and Mossotti's relation. A single permittivity is a mean over directions, and the single index and the reflectance follow from the mean electronic permittivity. The principal indices are listed lowest first, and the birefringence is their spread.", "Tensors have x along a and y in the plane of a and b, and a Born tensor is that of the atom at its site's listed position, with a row for each direction of the field. An element's sites are numbered in the structure's order.", "The remaining notes are on the crystal's structure and ground state.", "r²SCAN+U can choose the wrong magnetic order, or give one to a crystal that really has none.", "A U can give moments to a compound with one d electron that really has none, as it does the metal SrVO₃, and VO₂, whose ions really pair."], "caution": "Some of these results are doubtful; see the notes after them.", "structure": {"cell": {"a": 5.406, "c": 3.936}, "sites": [["Sr", "2a", 0, 0, 0], ["V", "2c", 0, 0.5, 0.5], ["O", "2d", 0, 0.5, 0], ["O", "4h", 0.2407, 0.7407, 0.5]], "relaxed_in": "r²SCAN+U (U = 1 eV on V)", "starting_structure": "a calculated one from the Open Quantum Materials Database"}, "values": {"electronic_permittivity": 5.79, "refractive_index": 2.41, "principal_refractive_indices": [2.353, 2.434, 2.434], "birefringence": 0.081, "reflectance_below_the_gap": 0.171, "electronic_polarisability_Å3_per_formula_unit": 8.44, "electronic_permittivity_tensor": [[5.92, 0, 0], [0, 5.92, 0], [0, 0, 5.54]], "born_charges_e": [{"site": "Sr", "mean": 2.56, "tensor": [[2.58, 0.34, 0], [-0.34, 2.58, 0], [0, 0, 2.51]]}, {"site": "V", "mean": 6.62, "tensor": [[6.87, 0.97, 0], [0.97, 6.87, 0], [0, 0, 6.11]]}, {"site": "O1", "mean": -2.91, "tensor": [[-1.82, -0.04, 0], [-0.04, -1.82, 0], [0, 0, -5.1]]}, {"site": "O2", "mean": -3.13, "tensor": [[-3.82, -1.9, 0], [-1.9, -3.82, 0], [0, 0, -1.76]]}]}, "ground_state": {"method": "r²SCAN+U", "program": "dft", "energy_above_hull_meV_per_atom": 0, "magnetic_order": "antiferromagnetic"}, "notes_on_the_results": {"notes": ["Where the gap without exact exchange is narrow or closed, as it is here, HSE06's electronic permittivity can be far off.", "The structure's stability wasn't tested in HSE06. In PBEsol+U a vibration at Γ is imaginary, at 136i cm⁻¹.", "The remaining notes are on the crystal's structure and ground state.", "The crystal's relaxation began in space group Pnma with 20 atoms in the primitive cell, and ended within 0.03 Å of the higher symmetry of space group P4/mbm."]}, "run_times": {"this_property": ["HSE06 single point (20 atoms, 36 k-points, spin-polarised): 3.1 min on 16 vCPUs (AMD EPYC).", "HSE06 DFPT permittivity and Born charges with their ground state (20 atoms, 36 k-points, further k-points of its own for the field's response, spin-polarised): 4.2 min on 32 vCPUs (AMD EPYC).", "Together these used 3.1 vCPU-hours."]}}